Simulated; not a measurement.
{"formula": "K2TiCl4F", "space_group": "P4/mmm", "property": "magnetic ground state among collinear orders", "method": {"name": "r²SCAN+U+rVV10 (U = 1.4 eV on Ti)", "program": "dft", "known_error": "On oxides and halides with a U in our tests, it told rightly whether a magnet has a net moment or is an antiferromagnet in 158 of 184, missed measured ordered moments by 0.3 μB on average, and gave an order to 10 of 11 that really have none. Its competing phases and elements may have used any of our builds. Put on one zero, their energies agreed within 0.13 meV per atom in nine of ten, but about one magnetic run in fifty ended in another state."}, "notes": ["The moments are spins alone, and a site's is that within a sphere whose radius is about 0.4 of its atom's shortest bond.", "In our tests on five chlorides and bromides, the gap in r²SCAN with a U was up to 1.5 eV too narrow. We have tested no fluoride, whose gap may be several eV too narrow.", "A U can give moments to a compound with one d electron that really has none, as it does the metal SrVO₃, and VO₂, whose ions really pair."], "caution": "Some of these results are doubtful; see the notes after them.", "values": {"magnetic_order": "antiferromagnetic", "kind_of_order_is_decided_in_this_method": true, "net_moment_μB_per_formula_unit": 0.0, "site_moments_μB": {"Ti": [0.69, -0.69]}, "list_of_orders": [{"order": "the ground state's order (spins opposed in all of the Ti–Ti pairs at 3.94 Å and all at 7.21 Å)", "energy_meV_per_magnetic_atom": -0.9}, {"order": "spins opposed in none of the Ti–Ti pairs at 3.94 Å and all at 7.21 Å", "energy_meV_per_magnetic_atom": -0.7}, {"order": "spins opposed in all of the Ti–Ti pairs at 3.94 Å and half at 7.21 Å", "energy_meV_per_magnetic_atom": -0.6}, {"order": "spins opposed in none of the Ti–Ti pairs at 3.94 Å and half at 7.21 Å", "energy_meV_per_magnetic_atom": -0.4}, {"order": "parallel spins", "energy_meV_per_magnetic_atom": 0}]}, "structure": {"cell": {"a": 7.214, "c": 3.939}, "sites": [["K", "2e", 0, 0.5, 0.5], ["Ti", "1a", 0, 0, 0], ["Cl", "4j", 0.2382, 0.2382, 0], ["F", "1b", 0, 0, 0.5]], "relaxed_in": "r²SCAN+U+rVV10 (U = 1.4 eV on Ti)", "starting_structure": "a calculated one, made by putting other elements into a structure from the Materials Project or the Crystallography Open Database and relaxing it with the learned potential PET-OMat"}, "ground_state": {"method": "r²SCAN+U+rVV10", "program": "dft", "energy_above_hull_meV_per_atom": 0}, "notes_on_the_results": {"notes": ["By their coarse meshes of k-points, the list's energies can be several meV off.", "The lowest orders that were compared lie within 1 meV per magnetic atom of each other, so in this method the crystal would order only below about 10 K, if at all, unless other pairs of spins couple more strongly.", "Spins are opposed in all of the Ti–Ti pairs at 3.94 Å. The spins form alternating (111) layers, 3.1 Å apart. The pairs that F bridges at over 140° are Ti–F–Ti at 3.94 Å (180°), all opposed.", "This is the lowest state found from seven collinear starts. The list's distances and energies, per Ti, are from rougher runs with fewer k-points, on the structure relaxed from parallel spins. With the full k-points, and relaxed only where that promised a gain, this state lies 0.9 meV per Ti below parallel spins. Relaxing this order promised next to no gain, so its structure is the one to which the parallel start relaxed. The list leaves out further states, from −0.2 up.", "The electrons with a U may settle in several states, and this is the lowest that a search found in this cell."]}}